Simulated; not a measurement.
{"formula": "InP", "space_group": "F-43m", "property": "a dopant's or impurity's charge states, levels and formation energy", "of": {"defect": "interstitial Cl"}, "series": ["Guests between the atoms in InP (F-43m)", "Cl between the atoms in different crystals"], "results": {"r²SCAN+rVV10": {"method": {"name": "r²SCAN+rVV10 supercell at one k-point, searched from several starting structures in PBEsol, corrected for its size, and set against HSE06's band edges, with the energies of the states that are stable or nearly so from a larger supercell of 128 atoms at four k-points", "program": "VASP 6.6.1 for the supercells and the alignment of the band edges, and our DFT code for the host's permittivities, gap in HSE06 and competing phases, with our own scripts for the search, the relaxations and the size correction", "known_error": "As it's run here, against 10 measured levels of interstitials (all in Si or Ge), this method was 0.08 eV off on average, or 7% of the gap (18% at worst), where guessing mid-gap is 27% off. Any that it didn't find in the gap (2) count as at its edge. That passed our mark. The tests of the method as it's run here weren't blind: the calculation, and our rules for which values count, were refined after results on those cases had been seen, though nothing was fitted to them. Formation energies were checked only for 8 interstitial 3d metals in Si, and were 0.43 eV (16%) from measured ones on average, and mostly too low.", "formation_energies": "They are VASP's, all lowered by 0.04 eV, which is our DFT code's difference from it on single points at a charge of +1, each with its own elements. That is because VASP's PAW files here are lighter."}, "values": {"host_band_gap_in_HSE06_eV": 1.42, "stable_charges": [1, -1], "transition_levels": [{"charges": "+1/-1", "above_valence_band_eV": 1.01, "below_conduction_band_eV": 0.4}], "formation_energy_with_fermi_level_at_valence_band_top_eV": {"+1": 2.0, "-1": 4.03}, "formation_energy_with_fermi_level_in_mid_gap_eV": 2.7, "growth_for_these_energies": {"favours_the_defect": "most", "chemical_potentials_from_elements_at_0_K_eV": {"Cl": -1.71}, "in_equilibrium_with": ["elemental P", "solid InCl₃ (structure by analogy)"]}}, "bader_charges": {"method": "Bader's partition of r²SCAN+rVV10's density in our DFT code, on VASP's structures and spins, in units of e. They are usually much smaller than formal charges.", "by_the_cell's_charge": {"+1": {"guest": -0.6, "nearest_neighbours": [{"element": "In", "count": 1, "mean_charge": 1.01, "in_the_perfect_crystal": 0.97}, {"element": "P", "count": 1, "mean_charge": -0.34, "in_the_perfect_crystal": -0.97}]}, "−1": {"guest": -0.74, "nearest_neighbours": [{"element": "In", "count": 4, "mean_charge": 1.06, "in_the_perfect_crystal": 0.97}, {"element": "P", "count": 6, "mean_charge": -0.97, "in_the_perfect_crystal": -0.97}]}}}, "second_code": {"method": "Our DFT code repeated the stable states in r²SCAN+rVV10 as single points on VASP's structures and spins, with its own PAW files and its own energies of the elements. It then searched each for a lower electronic state, with the spin free and the atoms held. The structures, the band edges, any change in a larger supercell and any hydrogen-like estimate are taken from the first calculation, so those aren't checked.", "levels_above_valence_band": {"(+1/−1)": {"VASP_eV": 1.01, "dft_eV": 1.01, "difference_as_percent_of_the_gap": -0.5}}, "formation_energy_from_the_elements_in_mid_gap": {"VASP_eV": 1.04, "dft_eV": 0.99, "difference_as_percent": -4.3}, "search_by_charge": {"+1": "It found no state more than 0.05 eV lower.", "−1": "It found no state more than 0.05 eV lower."}}, "g0w0": {"method": "Our DFT code ran G₀W₀ from r²SCAN, without spin–orbit coupling, on the host's own cell, with a k-mesh of 4×4×4, and on the defect's closed shells, with the supercell's 54 sites and one k-point. A closed shell's quasiparticle gives the level with the atoms held, and our own code corrects that for the cell's size, taking its charge as a point. VASP's energy of the relaxation that follows is added where an electron leaves, and subtracted where one arrives. A level that takes several electrons at once is the mean of its steps. These levels weren't converged in the cell's size or checked against measurements, and a d or f level can depend strongly on the functional from which G₀W₀ starts.", "host's_gap_eV": 1.41, "levels": {"(+1/−1)": {"r²SCAN+rVV10's_level_as_percent_of_HSE06's_gap": 72, "G₀W₀'s_level_above_its_valence_band_eV": 1.0, "as_percent_of_its_gap": 71, "steps": [{"from_charge": 1, "to_charge": 0, "G₀W₀'s_level_with_the_atoms_held_eV": 2.14, "r²SCAN+rVV10's_relaxation_energy_eV": 0.36}, {"from_charge": -1, "to_charge": 0, "G₀W₀'s_level_with_the_atoms_held_eV": 0.22, "r²SCAN+rVV10's_relaxation_energy_eV": 0.35, "doubt": "Relaxed from its copy nearest the initial structure, the final state lies 0.27 eV higher in this supercell, so the relaxation energy is unsure by at least that difference.", "change_in_a_larger_supercell_eV": -0.35}]}}}}, "HSE06": {"method": {"name": "HSE06 supercell at one k-point, with the atoms relaxed from where r²SCAN+rVV10 left them after a search in PBEsol, and corrected for its size, with r²SCAN+rVV10's changes of energy in a larger supercell of 128 atoms at four k-points", "program": "Our DFT code, after the semilocal runs in VASP 6.6.1, with our own scripts for the search, the relaxations and the size correction", "known_error": "As it's run here, against 9 measured levels of interstitials (all in Si or Ge), this method was 0.13 eV off on average, or 12% of the gap (28% at worst), where guessing mid-gap is 26% off. Any that it didn't find in the gap (2) count as at its edge. That missed our pass mark, since it lacked over a fifth of the levels. It gave no value for 1 more. The tests of the method as it's run here weren't blind: the calculation, and our rules for which values count, were refined after results on those cases had been seen, though nothing was fitted to them."}, "values": {"host_band_gap_eV": 1.41, "stable_charges": [1, -1], "transition_levels": [{"charges": "+1/-1", "above_valence_band_eV": 1.06, "below_conduction_band_eV": 0.36}]}}, "DD-RSH-CAM": {"method": {"name": "DD-RSH-CAM supercell at one k-point, with the atoms relaxed from where r²SCAN+rVV10 left them after a search in PBEsol, and corrected for its size, with r²SCAN+rVV10's changes of energy in a larger supercell of 128 atoms at four k-points", "program": "Our DFT code, after the semilocal runs in VASP 6.6.1, with our own scripts for the search, the relaxations and the size correction", "known_error": "As it's run here, against 9 measured levels of interstitials (all in Si or Ge), this method was 0.23 eV off on average, or 20% of the gap (54% at worst), and mostly too high, where guessing mid-gap is 26% off. Any that it didn't find in the gap (2) count as at its edge. That missed our pass mark, since it lacked over a fifth of the levels. It gave no value for 1 more. The tests of the method as it's run here weren't blind: the calculation, and our rules for which values count, were refined after results on those cases had been seen, though nothing was fitted to them."}, "values": {"host_band_gap_eV": 1.45, "stable_charges": [1, -1], "transition_levels": [{"charges": "+1/-1", "above_valence_band_eV": 1.08, "below_conduction_band_eV": 0.37}]}}}, "agreement": "The functionals r²SCAN+rVV10, HSE06 and DD-RSH-CAM agree that this defect can turn positive (a donor level) or negative (an acceptor level), and that it is stable at a charge of +1 and −1. A level counts here however deep it is, and needn't dope the crystal. The one level that can be compared is (+1/−1): r²SCAN+rVV10, HSE06 and DD-RSH-CAM put it 71%, 75% and 74% of the way up their gaps, and differ by 4% of the gap. These results aren't independent: the hybrids start from r²SCAN+rVV10's structures and spins, or from each other's, and try no other charge, and r²SCAN+rVV10 takes HSE06's band edges.", "formation_energy_from_the_elements_in_mid_gap": {"about": "The guest comes from its element at 0 K, and any atom that it replaces returns to its own, so no compound limits their chemical potentials. The Fermi level is in the middle of HSE06's gap, and each method has its own lowest charge there. The elements have r²SCAN's structures and magnetic orders in each method, but for weak moments and moves worth under 0.05 eV, and any change that r²SCAN found in a larger supercell is added in each. Unless it's noted otherwise, the r²SCAN and rev-vdW-DF2 values are VASP's, shifted by our DFT code's difference from it on single points in r²SCAN. The HSE06 value comes from the same code and supercells as its levels, with no dispersion forces. The rev-vdW-DF2 value comes from single points in VASP on r²SCAN's structures and spins, at each charge within 0.5 eV of the lowest in r²SCAN. HSE06's and rev-vdW-DF2's formation energies haven't been checked against measurements.", "r²SCAN+rVV10": {"program": "VASP, shifted towards our DFT code", "charge": 1, "energy_eV": 0.99}, "HSE06": {"program": "our DFT code", "charge": 1, "energy_eV": 1.38, "by_charge_with_fermi_level_at_valence_band_top_eV": {"+1": 0.67, "−1": 2.79}}, "rev-vdW-DF2": {"program": "VASP, shifted towards our DFT code", "charge": 1, "energy_eV": 0.98}, "agreement": {"on_the_sign": "they agree", "spread_eV": 0.4, "spread_as_percent_of_the_mean_size": 36}}, "explaining_quantities": {"about": "These are for the first supercell, and the charges that came out stable, except those whose energy is only an estimate. Each functional relaxes from the last one's structure, and stops once it's predicted to gain under 8 meV more (16 in r²SCAN, after its first step), so distances may be a few hundredths of an Å off its own minimum, or still the last one's. One k-point can split bonds that should be equal, by as much as 6% for a soft centre in a narrow gap, and so a splitting of that size doesn't show a real distortion. A guest's move off its site may be false too. Orbitals are Kohn–Sham ones at the supercell's one k-point, which misses the band edges, and count from that functional's own valence-band top with no correction for the cell's charge, so they aren't transition levels. The nearest atoms needn't all be bonded.", "host_band_edges_on_r²SCAN+rVV10's_structure_with_the_mean_potentials_aligned": {"r²SCAN+rVV10": {"valence_band_top_eV": 0.0, "conduction_band_bottom_eV": 1.06}, "HSE06": {"valence_band_top_eV": -0.24, "conduction_band_bottom_eV": 1.18}}, "host_static_permittivity_in_r²SCAN_principal_values": [12.5, 12.5, 12.5], "r²SCAN+rVV10": {"moments_and_shares": "within VASP's atomic spheres", "by_charge": {"+1": {"nearest_atoms_Å": {"P": [2.19, 2.95], "In": [2.49, 3.14]}, "largest_move_of_a_host_atom_Å": 0.82, "the_cell's_moment_μB": 0, "highest_filled_orbital": {"eV": -0.2, "percent_on_the_guest": 0}, "lowest_empty_orbital": {"eV": 1.88, "percent_on_the_guest": 1}}, "-1": {"nearest_atoms_Å": {"In": [2.59, 2.59, 2.61, 2.61], "P": [3.05, 3.05, 3.06, 3.06, 3.06, 3.06]}, "largest_move_of_a_host_atom_Å": 0.12, "the_cell's_moment_μB": 0, "highest_filled_orbital": {"eV": 0.03, "percent_on_the_guest": 8}, "lowest_empty_orbital": {"eV": 2.18, "percent_on_the_guest": 0}}}}, "HSE06": {"moments_and_shares": "Hirshfeld's and Voronoi's, in our DFT code", "by_charge": {"+1": {"nearest_atoms_Å": {"P": [2.17, 2.95], "In": [2.49, 3.14]}, "largest_move_of_a_host_atom_Å": 0.81, "the_cell's_moment_μB": 0, "highest_filled_orbital": {"eV": -0.25, "percent_on_the_guest": 0}, "lowest_empty_orbital": {"eV": 2.35, "percent_on_the_guest": 0}}, "-1": {"no_atom_moved_in_this_functional": true, "nearest_atoms_Å": {"In": [2.59, 2.59, 2.61, 2.61], "P": [3.05, 3.05, 3.06, 3.06, 3.06, 3.06]}, "largest_move_of_a_host_atom_Å": 0.12, "the_cell's_moment_μB": 0, "highest_filled_orbital": {"eV": -0.03, "percent_on_the_guest": 5}, "lowest_empty_orbital": {"eV": 2.62, "percent_on_the_guest": 0}}}}, "DD-RSH-CAM": {"moments_and_shares": "Hirshfeld's and Voronoi's, in our DFT code", "by_charge": {"+1": {"nearest_atoms_Å": {"P": [2.17, 2.95], "In": [2.48, 3.14]}, "largest_move_of_a_host_atom_Å": 0.81, "the_cell's_moment_μB": 0, "highest_filled_orbital": {"eV": -0.25, "percent_on_the_guest": 0}, "lowest_empty_orbital": {"eV": 2.42, "percent_on_the_guest": 0}}, "-1": {"nearest_atoms_Å": {"In": [2.58, 2.59, 2.61, 2.61], "P": [3.04, 3.04, 3.04, 3.05, 3.05, 3.05]}, "largest_move_of_a_host_atom_Å": 0.11, "the_cell's_moment_μB": 0, "highest_filled_orbital": {"eV": -0.03, "percent_on_the_guest": 5}, "lowest_empty_orbital": {"eV": 2.71, "percent_on_the_guest": 0}}}}}, "structure": {"host": {"relaxed_in": "r²SCAN+rVV10", "relaxed_by": "our DFT code", "cell": {"a": 5.886}, "sites": [["In", "4a", 0, 0, 0], ["P", "4c", 0.25, 0.25, 0.25]], "starting_structure": "a measured one from the Crystallography Open Database"}, "defect_in_r²SCAN+rVV10": {"supercell_vectors_Å": [[-8.829, 0.0, 8.829], [0.0, 8.829, 8.829], [-8.829, 8.829, 0.0]], "the_16_nearest_atoms_from_the_guest_by_charge_Å": {"+1": [["P", 1.54, -0.13, -1.55], ["In", -0.88, 2.17, 0.86], ["P", -2.09, 0.27, 2.07], ["In", 2.79, -1.4, 0.34], ["In", -0.36, -1.39, -2.8], ["P", 1.1, -2.66, 1.8], ["P", -1.82, -2.65, -1.11], ["In", -0.38, -1.21, 3.3], ["In", -3.33, -1.2, 0.37], ["P", 1.12, 3.19, 1.89], ["P", -1.91, 3.19, -1.14], ["In", 2.52, 1.97, -2.54], ["In", -0.37, -4.15, 0.35], ["P", 4.05, 0.21, 1.83], ["P", -1.84, 0.21, -4.06], ["In", 2.54, 1.64, 3.32]], "-1": [["In", -1.49, 1.5, -1.49], ["In", 1.49, 1.5, 1.49], ["In", -1.5, -1.51, 1.51], ["In", 1.51, -1.5, -1.51], ["P", -3.05, -0.01, 0.01], ["P", 0.0, -3.05, 0.0], ["P", 0.0, -0.01, 3.06], ["P", 0.01, 0.0, -3.06], ["P", 3.06, 0.0, -0.01], ["P", 0.0, 3.06, 0.0], ["In", -4.43, -1.47, -1.47], ["In", 4.44, -1.47, 1.47], ["In", 1.48, -4.44, 1.47], ["In", -1.47, -1.47, -4.44], ["In", -1.47, -4.44, -1.47], ["In", 1.47, -1.47, 4.44]]}}}, "notes": {"on all the methods": ["Charges from +1 to −1 were calculated, in a supercell of 54 atoms whose images lie 12.5 Å apart. There, at one mean-value k-point, away from Γ, VASP relaxed 53 defect structures with PBEsol, and then, with r²SCAN+rVV10, the best at each charge that the defect held. A relaxation stops, often at its first step in the second functional, once it is predicted to gain under 4 meV more in the first or 8 meV in the second (16 after its first step), and that gain is counted. One that runs out of steps may have up to 50 meV left. The size correction (after Kumagai and Oba) uses a static permittivity of 12.5. Of the structures in PBEsol, 36 began from random places, at charges of +1, 0 and −1. Where PBEsol left other forms near the best there, the lowest few were relaxed in r²SCAN+rVV10 too. Last, four in PBEsol began from the best structure of a nearby charge. That stage found no clearly lower state that is counted.", "Only its likeliest places and some random ones were calculated, so a lower one may have been missed.", "A guest that takes a host atom's site, and leaves that atom between the others, can count as this defect too, but the search often misses such forms. The values aren't compared with those of the two as separate defects, which may cost less.", "Only the nearest neighbours are listed, so longer bonds may be left out.", "Every value leaves out spin–orbit coupling, which in r²SCAN+rVV10 narrows the host's gap by 0.03 eV (3%).", "The host was relaxed with its symmetry kept. On a coarser k-mesh that both codes took, VASP's gap with the supercell's PAW files differs from our DFT code's in HSE06 by −0.004 eV (−0.2%), and in DD-RSH-CAM by −0.016 eV (−1.1%).", "DD-RSH-CAM's share of exact exchange comes from the electronic permittivity in r²SCAN, and wasn't made self-consistent. Fitted to the screening in the random-phase approximation on r²SCAN's bands, its inverse range is 1.20 Å⁻¹.", "The search can still miss a lower structure. In 91 settled defects of a random sample, twelve further random starting structures at each charge that they held lowered the least energy at some Fermi level by over 0.1 eV in 11, in r²SCAN's first supercell. The median of those falls was 0.4 eV (17% of the gap), and the largest 1.9 eV. Counting unstable charges too, 27 of 424 states fell by over 0.1 eV. This record's values include no such further random structures.", "To scale any error here, 0.1 eV is 7.1% of this crystal's gap in HSE06. The tests and other runs of ours that the methods' notes cite mostly used earlier builds of the programs."], "on r²SCAN+rVV10": ["Aligned by the mean electrostatic potential, HSE06's valence-band top lies 0.24 eV below r²SCAN+rVV10's, and its conduction-band bottom 0.12 eV above r²SCAN+rVV10's, whose gap is 1.06 eV with the supercell's settings. Unless it is said below, a deep level stays put while those edges move, so its depth changes by that edge's shift.", "With r²SCAN+rVV10, VASP also relaxed the states that are stable or nearly so in a larger supercell, of 128 atoms whose images lie 16.6 Å apart, and corrected them likewise. That changed their energies by +0.26 eV at +1, +0.25 eV at 0 and −0.09 eV at −1. In that cell they and the perfect crystal were last relaxed with four k-points in place of one, which by itself changed their energies by up to 0.13 eV. The results include those changes, while the structures are the first cell's. Any other charge takes the change of the nearest one that was repeated. Counting from the valence-band top, the first cell alone gave (+1/−1) at 1.19 eV. A still larger cell might move (+1/−1) and the formation energy by up to as much again, either way.", "The level (+1/−1) takes more than one electron at once (negative U), and there the charge 0 lies 0.39 eV higher by a hydrogen-like estimate.", "At a charge of −1, it has 4 In at 2.60 Å and 6 P at 3.06 Å. At a charge of +1, it has 1 P at 2.19 Å and 1 In at 2.49 Å, and one In atom has moved 0.8 Å away from it.", "From its element at 0 K, whatever else that would form, it costs 1.71 eV less.", "Cl₂ is taken as no richer than at 1000 K and 1 bar, and all else is at 0 K.", "The chemical potentials rest on energies at 0 K in r²SCAN+rVV10, by our DFT code, of the elements, the host and any competing phases, each relaxed within its symmetry and searched for lower magnetic states in small cells. Those phases were picked from lists of known and predicted crystals by earlier calculations and learned potentials' estimates, so one may have been missed. Unmeasured cells that seem to be only the host with a little of the guest weren't counted.", "The potentials depend on a compound of which our lists have no measured structure. If it isn't really so stable, the defect would usually cost less."], "on HSE06": ["Our DFT code then relaxed the perfect cell and three of the defect's structures in HSE06, on the same lattice but without dispersion forces. The perfect cell's atoms hardly moved. The valence-band top is the perfect cell's highest level, moved by HSE06's step from its k-point to the true top, and the gap of 1.4 eV is HSE06's by our DFT code.", "At each structure's end our DFT code searched for a lower electronic state, with the net spin free. The atoms were held in that search, so it can miss a state that is lower only once they have moved. For the states that count it found none more than 0.03 eV lower.", "With r²SCAN+rVV10, VASP also relaxed the states that are stable or nearly so in a larger supercell, of 128 atoms whose images lie 16.6 Å apart, and corrected them likewise. That changed their energies by +0.26 eV at +1, +0.25 eV at 0 and −0.09 eV at −1. In that cell they and the perfect crystal were last relaxed with four k-points in place of one, which by itself changed their energies by up to 0.13 eV. HSE06 wasn't run in that cell, and its energies at those charges are given the same changes. A still larger cell might move a level by up to as much again, either way. Any other charge takes the change of the nearest one that was repeated.", "As the Fermi level rises through the gap, the defect's charge goes from +1 to −1. (+1/−1) lies 1.06 eV above the valence-band top and 0.36 eV below the conduction-band bottom. It takes more than one electron at once (negative U), and there the charge 0 lies 0.35 eV higher by a hydrogen-like estimate.", "Counting from the valence-band top, the study from r²SCAN+rVV10's energies, in the same gap, has (+1/−1) at 1.01 eV.", "At a charge of −1, it has 4 In at 2.60 Å and 6 P at 3.06 Å. At a charge of +1, it has 1 P at 2.17 Å and 1 In at 2.49 Å, and one In atom has moved 0.8 Å away from it.", "The defect's own relaxation in HSE06 gained 0.02 eV at +1, 0.03 eV at 0 and 0.00 eV at −1."], "on DD-RSH-CAM": ["Our DFT code then relaxed the perfect cell and three of the defect's structures in DD-RSH-CAM, on the same lattice but without dispersion forces. The perfect cell's atoms hardly moved. The valence-band top is the perfect cell's highest level, moved by DD-RSH-CAM's step from its k-point to the true top, and the gap of 1.5 eV is DD-RSH-CAM's by our DFT code. DD-RSH-CAM's share of exact exchange falls from 100% at short range to 10% at long range, which is the inverse of the crystal's electronic permittivity, and is half way between at 0.4 Å.", "At each structure's end our DFT code searched for a lower electronic state, with the net spin free. The atoms were held in that search, so it can miss a state that is lower only once they have moved. For the states that count it found none more than 0.03 eV lower.", "With r²SCAN+rVV10, VASP also relaxed the states that are stable or nearly so in a larger supercell, of 128 atoms whose images lie 16.6 Å apart, and corrected them likewise. That changed their energies by +0.26 eV at +1, +0.25 eV at 0 and −0.09 eV at −1. In that cell they and the perfect crystal were last relaxed with four k-points in place of one, which by itself changed their energies by up to 0.13 eV. DD-RSH-CAM wasn't run in that cell, and its energies at those charges are given the same changes. A still larger cell might move a level by up to as much again, either way. Any other charge takes the change of the nearest one that was repeated.", "As the Fermi level rises through the gap, the defect's charge goes from +1 to −1. (+1/−1) lies 1.08 eV above the valence-band top and 0.37 eV below the conduction-band bottom. It takes more than one electron at once (negative U), and there the charge 0 lies 0.37 eV higher by a hydrogen-like estimate.", "Counting from the valence-band top, the study from r²SCAN+rVV10's energies, in HSE06's gap of 1.4 eV, has (+1/−1) at 1.01 eV. That puts (+1/−1) 0.40 eV below HSE06's conduction-band bottom.", "At a charge of −1, it has 4 In at 2.60 Å and 6 P at 3.04 Å. At a charge of +1, it has 1 P at 2.17 Å and 1 In at 2.48 Å, and one In atom has moved 0.8 Å away from it.", "The defect's own relaxation in DD-RSH-CAM gained 0.01 eV at +1, 0.02 eV at 0 and 0.00 eV at −1."]}, "run_times": ["HSE06 single point, with a search for lower states, in our DFT code (54 atoms): 14 s on one H200.", "HSE06 relaxation, with a search for lower states, in our DFT code, 4 runs (54 to 55 atoms): 9 to 31 s each on one H200.", "HSE06 band edges of the host in our DFT code (2 atoms): 5 s on 16 vCPUs (AMD EPYC).", "DD-RSH-CAM single point, with a search for lower states, in our DFT code (54 atoms): 15 s on one H200.", "DD-RSH-CAM relaxation, with a search for lower states, in our DFT code, 4 runs (54 to 55 atoms): 18 to 28 s each on one H200.", "DD-RSH-CAM band edges of the host in our DFT code (2 atoms): 7 s on 16 vCPUs (AMD EPYC).", "HSE06 single point of a reference in our DFT code (2 atoms): 5 s on 8 vCPUs (AMD EPYC).", "r²SCAN+rVV10 single point, with a search for lower states, in our DFT code, 3 runs (54 to 55 atoms): 34 to 41 s each on 8 vCPUs (AMD EPYC).", "r²SCAN+rVV10 single point of a reference in our DFT code (2 atoms): 5 s on 8 vCPUs (Intel Xeon).", "G₀W₀ of the host in our DFT code (2 atoms): 5 s on 16 vCPUs (AMD EPYC).", "G₀W₀ of a doped supercell in our DFT code, 2 runs (55 atoms): 200 to 204 s each on 16 vCPUs (AMD EPYC)."]}